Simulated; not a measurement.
{"formula": "FeSb", "space_group": "Pmma", "property": "Bader charges", "method": {"name": "r²SCAN+rVV10, with Bader's analysis of the density", "program": "our DFT code", "known_error": "In our tests on over 100 crystals, our DFT code's and VASP's mean charges of an element differed by 0.01 e in the median, and by about 0.3 e at most, in perchlorates, where our DFT code's match a calculation with all the electrons."}, "notes": ["Sites are numbered by element in the order of the structure's list, and are given only where an element's atoms differ by 0.05 e or more.", "A Bader charge is not an oxidation state: in a salt it's usually smaller, and in an alloy it also counts how the atoms share the space.", "Our own script averages the atoms' charges, and gives any maximum of the density on a bond between two like atoms of a non-metal or metalloid to those atoms.", "Electrons between the atoms, as in an electride, count as an atom's unless the density has a maximum there.", "The values leave out spin–orbit coupling.", "The remaining notes are on the crystal's structure and ground state.", "r²SCAN puts the magnetic metals Cr, Fe and Co too low in energy beside many of their compounds, so one that has been made can seem unstable, most of all where that element is among its competing phases.", "r²SCAN+rVV10 can give a metal moments that are too large, or that the real one lacks, and can choose the wrong order."], "caution": "The crystal's structure or ground state is in some doubt; see the notes after the results.", "values": {"mean_charges_e": {"Fe": 0.09, "Sb": -0.09}, "charges_of_unlike_sites_e": {"Fe1": 0.17, "Fe2": 0.01, "Sb1": -0.13, "Sb2": -0.05}, "mean_basin_volumes_Å3": {"Fe": 12.4, "Sb": 26.9}}, "structure": {"cell": {"a": 5.145, "b": 4.124, "c": 7.403}, "sites": [["Fe", "2a", 0, 0, 0], ["Fe", "2f", 0.25, 0.5, 0.0988], ["Sb", "2e", 0.25, 0, 0.3302], ["Sb", "2f", 0.25, 0.5, 0.7567]], "relaxed_in": "r²SCAN+rVV10", "starting_structure": "a calculated one from the Open Quantum Materials Database"}, "ground_state": {"method": "r²SCAN+rVV10", "program": "our DFT code", "energy_above_hull_meV_per_atom": 95, "magnetic_order": "ferromagnetic", "kind_of_order_is_decided_in_this_method": false}, "notes_on_the_results": {"notes": ["The remaining notes are on the crystal's structure and ground state.", "Another structure of this formula, one from the Materials Project in space group P6_3/mmc, lies 20 meV per atom below the crystal.", "The magnetic order is undecided, since the lowest states are too close to rank with confidence."]}, "run_times": {"this_property": ["Our DFT code, r²SCAN+rVV10 single point with Bader charges (8 atoms, 600 k-points, spin-polarised): 19 s on 16 vCPUs (AMD EPYC)."]}}